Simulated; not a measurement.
{"formula": "Sc2VTe4", "space_group": "Cm", "property": "magnetocrystalline anisotropy and orbital moments", "method": {"name": "r²SCAN with spin–orbit coupling, in the projected form, by second variation", "program": "dft", "known_error": "On insulators with first-row d³ or high-spin d⁵ ions in our tests, it missed the measured anisotropy by up to 0.35 meV per magnetic atom. On eight of those in the DFT code, second variation missed by up to 0.13 meV, which was half of that crystal's measured value, and gave the wrong sign for one with a tiny anisotropy. r²SCAN has no unique form for spins that can tilt. On 60 random magnets with small cells, in the DFT code but with older PAW data and coarser k-meshes, the spin–orbit part in its multicollinear form, which we trust less, differed from the projected form's by a median of 21%, and had the other sign for 6. In the projected form, second variation came within 10% of self-consistent runs for 56 of the 58 of those that had both."}, "notes": ["The anisotropy is for 0 K, and includes the dipolar energy. We haven't tested the orbital moments against measurements.", "An element's sites are numbered as they come in the structure.", "The remaining notes are on the crystal's structure and ground state.", "Without a U, the gap in r²SCAN+rVV10 of a compound with moments on an open d shell can be several times too narrow.", "With spin–orbit coupling a gap in r²SCAN+rVV10 is usually too narrow, so it needn't be nearer the real one than the gap without.", "r²SCAN+rVV10 can choose the wrong magnetic order, or give one to a crystal that really has none."], "values": {"anisotropy_constant_MJ_per_m3": 0.1, "anisotropy_energy_meV_per_magnetic_atom": 0.13, "easy_axis": "[1 −0.02 −0.28]", "hard_axis": "[0.26 0.05 1]", "direction_is_clear_of_the_known_error": false, "orbital_moments_μB": {"spins along [1 −0.02 −0.28]": {"V": -0.001, "Te2": 0.001}, "spins along [0 1 −0.02]": {"V": 0.006, "Te2": 0.003}}}, "structure": {"cell": {"a": 14.959, "b": 4.059, "c": 7.108, "beta": 117.18}, "sites": [["Sc", "2a", 0, 0, 0], ["Sc", "2a", 0.2602, 0, 0.2872], ["V", "2a", 0.5125, 0, 0.5727], ["Te", "2a", 0.139, 0, 0.8323], ["Te", "2a", 0.3717, 0, 0.7386], ["Te", "2a", 0.6246, 0, 0.3267], ["Te", "2a", 0.8949, 0, 0.2702]], "relaxed_in": "r²SCAN+rVV10", "starting_structure": "a calculated one, made by putting other elements into a structure from the Materials Project or the Crystallography Open Database and relaxing it with the learned potential PET-OMat"}, "ground_state": {"method": "r²SCAN+rVV10", "program": "dft", "energy_above_hull_meV_per_atom": 11, "magnetic_order": "antiferromagnetic"}, "notes_on_the_results": {"notes": ["In the calculated order, spins are opposed in all of the V–V pairs at 4.06 Å. The real crystal's pattern can be another.", "Spin–orbit coupling is added to the collinear state by second variation. In r²SCAN the spin moments within atomic spheres are V ±2.46 μB. Without spin–orbit coupling, and on a rough k-mesh, the gap is about 0.6 eV.", "The easiest direction comes out as [1 −0.02 −0.28]. Spins along [0 1 −0.02] cost 0.125 meV per magnetic atom more, and along [0.26 0.05 1], the hardest, 0.149. The barrier between the first two is K = 0.105 MJ/m³, to within about 0.001 from the k-points and their smearing. In our tests on insulators semilocal functionals have missed by as much as this K, so which direction is easiest is in some doubt. The order has less symmetry than the crystal, and this is for the domain whose spins are reversed by the shortest step along [110] and kept by that along [1 −1 0].", "In meV per magnetic atom, the energy along [0 1 −0.02] less that along [1 −0.02 −0.28] is made of +0.108 from spin–orbit coupling in second variation and +0.017 from the dipolar fields between the atoms (without a sample's shape). Half the change in each element's spin–orbit energy is Sc +0.001, V +0.014, Te +0.089. That splits what two elements cause together equally between them, and would add up to the first part if second order were exact.", "Orbital moments are means over a site's atoms, projected on orthogonalised (Löwdin) atomic orbitals, in second variation, and positive where parallel to the atom's spin.", "The dipolar part is summed over the spin density of the run without spin–orbit coupling. It leaves out each atom's field on itself, taking an atom to be all the points that lie nearest to it.", "In its projected form, r²SCAN sees the spin density only along the direction that is being tested, so a tilt of the spins away from that direction has no exchange field.", "The finest k-mesh has 384 points, with a smearing of 0.05 eV. The directions are compared by their free energies at that smearing. The PAW data and the cutoff, of 429 eV, are the defaults of the DFT code."]}, "run_times": {"this_property": ["r²SCAN single point (14 atoms, 48 k-points, spin-polarised): 93 s on 8 vCPUs (Intel Xeon).", "NumPy and SciPy, dipolar sum over the spin density: 5 s on 8 vCPUs (Intel Xeon).", "r²SCAN single point with force-theorem magnetic anisotropy, continued from the converged state (14 atoms, 48 k-points, 384-point k-mesh for the non-self-consistent bands, spin-polarised): 6.5 min on 8 vCPUs (Intel Xeon).", "Together these used 65 vCPU-minutes."]}}